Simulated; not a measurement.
{"formula": "BaMgRhIn2", "space_group": "P4/mmm", "property": "electric field gradients and quadrupole couplings", "method": {"name": "r²SCAN", "program": "dft", "known_error": "In our tests on 74 crystals, none a known magnet or with a U, 83 quadrupole couplings lay typically 10% from the measured ones, but small ones can be far off, and in four salts with nearly degenerate d orbitals Fe's Mössbauer splittings were mostly 1.6 to 3 times too large."}, "notes": ["The gradients are for atoms at rest. Vzz is the tensor's principal value of largest size. A coupling is the size of eQVzz/h, for the isotope's tabulated quadrupole moment Q (Stone, IAEA, INDC(NDS)-0833, 2021).", "Spin–orbit coupling is left out, which can move the gradients at and beside In. In our tests it moved some heavy elements' by next to nothing, and Bi's in Bi₂Se₃ by over half.", "The gradients are those of the magnetic state, whose order, uneven filling of the orbitals or slight distortion can give a site a gradient or an asymmetry that the structure's symmetry forbids. Where it makes a site's atoms differ, the largest is given. An NQR line leaves out the hyperfine field of that order, which would split it."], "caution": "Some of these results are doubtful; see the notes after them.", "structure": {"cell": {"a": 5.178, "c": 5.085}, "sites": [["Ba", "1a", 0, 0, 0], ["Mg", "1c", 0.5, 0.5, 0], ["Rh", "1d", 0.5, 0.5, 0.5], ["In", "2e", 0, 0.5, 0.5]], "relaxed_in": "r²SCAN", "starting_structure": "a calculated one from the Alexandria database"}, "values": {"sites": {"Ba": {"Vzz_1e21_V_per_m2": 0.54, "asymmetry": 0.0, "isotope": "137Ba", "quadrupole_coupling_size_MHz": 3.07, "highest_NQR_line_MHz": 1.53}, "Mg": {"Vzz_1e21_V_per_m2": -3.72, "asymmetry": 0.0, "isotope": "25Mg", "quadrupole_coupling_size_MHz": 17.9, "highest_NQR_line_MHz": 5.36}, "Rh": {"Vzz_1e21_V_per_m2": 1.73, "asymmetry": 0.0}, "In": {"Vzz_1e21_V_per_m2": -28.2, "asymmetry": 0.34, "Vzz_axis": "at right angles to c (towards a neighbouring Rh)", "isotope": "115In", "quadrupole_coupling_size_MHz": 527, "highest_NQR_line_MHz": 87.1}}}, "ground_state": {"method": "r²SCAN", "program": "dft", "energy_above_hull_meV_per_atom": 80, "magnetic_order": "ferromagnetic"}, "notes_on_the_results": {"notes": ["By Löwdin's projections, In's p orbital along the axis of Vzz holds 0.88 electrons, and the two across it 0.64 each on average. These counts move charge from anions to cations, so they compare only between sites with like neighbours, and to about 0.03 electron. In our tests such counts followed large changes of a gradient, but not always those of about 10%.", "At Ba, Mg and Rh, a coarser mesh of k-points may change the gradient by up to a quarter, or by 0.04 × 10²¹ V/m² where it is small.", "The remaining notes are on the crystal's structure and ground state.", "DFT often gives a metal weak moments that the real one lacks, so this one's may not be real."]}, "run_times": {"this_property": ["r²SCAN single point with electric field gradients (5 atoms, 2,816 k-points, spin-polarised): 54 s on 16 vCPUs (Intel Xeon).", "r²SCAN single point with electric field gradients (5 atoms, 1,296 k-points, spin-polarised): 77 s on 4 vCPUs (AMD EPYC).", "r²SCAN single point (5 atoms, 640 k-points, spin-polarised): 62 s on 4 vCPUs (AMD EPYC).", "Together these used 24 vCPU-minutes."]}}